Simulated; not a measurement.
{"formula": "Ti2MnB2", "space_group": "P4/mbm", "property": "magnetic ground state among collinear orders", "method": {"name": "r²SCAN", "program": "dft", "known_error": "On metals of V to Ni other than oxides and halides in our tests, it told rightly whether a magnet has a net moment or is an antiferromagnet in 82 of 96, made strong magnets' net moments 14% too large on average, and gave moments to 13 of 22 that have no magnetic order. Its competing phases and elements may have used one too. Put on one zero, their energies agreed within 0.13 meV per atom in nine of ten, but about one magnetic run in fifty ended in another state."}, "structure": {"cell": {"a": 5.752, "c": 3.123}, "sites": [["Ti", "4g", 0.1828, 0.6828, 0], ["Mn", "2b", 0, 0, 0.5], ["B", "4h", 0.3907, 0.8907, 0.5]], "relaxed_in": "r²SCAN", "starting_structure": "a calculated one, made by putting other elements into a structure from the Materials Project or the Crystallography Open Database and relaxing it with the learned potential PET-OMat"}, "values": {"magnetic_order": "none", "kind_of_order_is_decided_in_this_method": true, "net_moment_μB_per_formula_unit": 0.0}, "ground_state": {"method": "r²SCAN", "program": "dft", "energy_above_hull_meV_per_atom": 0}, "notes_on_the_results": {"notes": ["No lower state came from starting with parallel or opposed spins."]}}